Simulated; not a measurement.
{"kind": "the pinning of a ferroelectric domain wall by a point defect", "material": "AlN", "phase": "wurtzite (P6₃mc), whose non-polar parent has flat hexagonal layers. That phase is assumed, and needn't be the stable one, nor switch in practice", "condition": "on its own relaxed lattice", "wall": "180° wall on (11-20), the armchair inversion boundary", "defect": "B in place of Al paired with Sc in place of Al, neutral", "site": "at (0.333, 0.667, 0) and (−0.333, 0.333, −0.5) of the non-polar parent's cell", "method": "Plane-wave PAW DFT at 0 K, with no applied field and no zero-point energy, in our DFT code, whose builds are named with the runs below. The main method is r²SCAN+rVV10, on whose forces the structures were relaxed. The periodic cell has 240 sites and two walls, and is 23 Å long. Its vectors are held at the clean cell's, midway through a step. The defect repeats every 9.9 Å along the wall, one to 107 Å², and every energy is for that area. One wall was put at 6 places, 1.6 Å apart. At each, the defect began on its own site, wherever the switching had carried that, and its diffusion wasn't searched. Deep in a domain the defect lies 7.8 Å or more from either wall. Each time DFT relaxed it, the learned potential PET-MAD then relaxed 11 shaken copies, and DFT tried the lowest other forms that it found, and those from the wall's other places, if any. A wall's stated distance leaves out any slide or lean of under a fifth of a step. At its lowest place, the host's moves and any empty site count from a clean cell whose wall lies only about there, which can shift them by 0.1 Å or more. A climbing elastic band joins each place to the next. It began on the clean wall's path, and on another too where PET-MAD found a lower one from other orders of the moving rows. The wall was held flat, so that all the rows of atoms in one plane reverse together, and PET-MAD proposed the band's steps. A wall that moves row by row meets lower barriers. The values in r²SCAN, PBEsol, LDA and HSE06 are single points on the main method's structures, stretched to each one's own lattice, which tend to agree better than separate relaxations would. Our DFT code's energies are on a shifted 2×2×1 k-mesh, at a cutoff of 540 eV (510 in HSE06). Its search for lower electronic states was on for each of those points, which were closed shells, without spin.", "numerical_checks": "For 55 cases in AlN, GaN and ZnO, a cell of 1.5 or 2 times the area, with longer columns, changed 54 bindings by 0.012 eV on average (7% of their mean size, and 0.15 eV at most, though some under 0.04 eV rose by half or more), and one by 0.22 eV, or 46% (GaN's N vacancy with a charge of +3, which took another form in the wider cell). But the barrier through the defect, less the clean wall's, fell in 46 of the 47 that have one, on average by about 100% of its mean size, and in nine enough to change its sign. For three defects in PbTiO₃, at 2.25 times the area, those two changes were 27% and 87%. For six at HfO₂'s Pbca wall, at twice the area, they were 7% and 104%, and for a charged vacancy the second changed sign. At another of HfO₂'s (010) walls three bindings fell by 8 to 38%, most for a charged vacancy that had held the wall partway through a step. So barriers, and such bindings, hold only for the cell that is named. Other walls of fluorites, and the niobates, hadn't been compared so. In 16 cases VASP's bindings on the same structures differed by 4% on average. Three times as many shaken copies changed none of 15 defects in AlN, HfO₂ and PbTiO₃ by over 1 meV, but shakes can miss a lower form altogether. Only fluorites can have had such starts, and the method says if they did. ", "series": ["The 180° wall on (11-20), the armchair inversion boundary, in AlN, on its own relaxed lattice, with a defect at (0.333, 0.667, 0) and (−0.333, 0.333, −0.5) of the non-polar parent's cell, in a supercell of 240 sites, changing the defect"], "lab_check": "No measured barrier or binding energy was found, nor any directly measured wall energy, so those are unchecked. The main method met five of six marks on walls' structure and gap, which were set beforehand. At GaN's (10-10) wall one domain's Ga layers lie 7.5 pm along c from the other's N layers, against a measured 8 ± 1 (7% less), and the wall expands by 4.7 pm, against 0 ± 4, which is the miss (1.7% of the planes' spacing; Labat et al., doi:10.1021/acsnano.5b03857). That plane is lower than (11-20), as is seen. The gap there is unchanged within 0.4%, where luminescence suggests a fall of 0.55% (arXiv:1607.04036). That met its mark only barely, so small changes of a gap shouldn't be trusted. In GaN with 31% Sc, the steps between facing columns are 2% larger for the metals, and 15% smaller for N, than those imaged in a film that its authors modelled at that share (arXiv:2312.08645).", "frame": "The wall lies in the xy plane, with the domain A above it and B below, and a step moves it upwards, so that B grows. From the non-polar parent, A's cations are shifted against its anions towards +x, and B's towards −x, and at a 90° wall both towards +z as well. A row is a line of atoms along x.", "meanings": "The binding energy is how far the lowest of the wall's places lies below the defect deep in the domain that it prefers. It's about zero or negative for a defect that repels the wall. The highest climb is the largest rise from any place to a later one as the wall passes, where steps beyond those calculated are taken to have the clean barrier.", "binding_energy_eV": {"r²SCAN+rVV10": 0.093, "r²SCAN": 0.101, "PBEsol": 0.111, "LDA": 0.108, "HSE06": 0.106}, "energy_deep_in_B_less_that_deep_in_A_eV": {"r²SCAN+rVV10": -0.096, "r²SCAN": -0.095, "PBEsol": -0.084, "LDA": -0.089, "HSE06": -0.092}, "clean_wall's_barrier_eV": {"r²SCAN+rVV10": 2.042, "r²SCAN": 2.048, "PBEsol": 1.873, "LDA": 1.946, "HSE06": 2.017}, "highest_climb_to_pass_the_defect_upwards_and_downwards_eV": {"r²SCAN+rVV10": [2.135, 2.244], "r²SCAN": [2.148, 2.262], "PBEsol": [1.984, 2.068], "LDA": [2.054, 2.143], "HSE06": [2.123, 2.219]}, "agreement": "The methods agree on the sign of the defect's binding energy to the wall, and span 16% of the largest value. The methods agree on the sign of the highest climb to pass the defect, in the harder direction, less the clean wall's barrier, and span 9% of the largest value.", "as_the_wall_passes": {"states": ["defect deep in A", "wall 3.1 Å below the pair's middle", "top of band 1", "wall 1.6 Å below the pair's middle", "top of band 2", "wall 0.0 Å below the pair's middle", "top of band 3", "wall 1.6 Å above the pair's middle", "top of band 4", "wall 3.1 Å above the pair's middle", "top of band 5", "wall 4.7 Å above the pair's middle", "defect deep in B"], "energies_eV": {"r²SCAN+rVV10": [0.0, 0.04, 2.054, 0.03, 1.647, -0.188, 1.826, -0.188, 1.776, -0.189, 1.893, -0.078, -0.096], "r²SCAN": [0.0, 0.04, 2.066, 0.037, 1.661, -0.186, 1.824, -0.196, 1.776, -0.188, 1.9, -0.076, -0.095], "PBEsol": [0.0, 0.031, 1.852, -0.005, 1.488, -0.195, 1.667, -0.172, 1.625, -0.173, 1.731, -0.069, -0.084], "LDA": [0.0, 0.033, 1.923, -0.007, 1.545, -0.197, 1.741, -0.169, 1.694, -0.179, 1.797, -0.074, -0.089], "HSE06": [0.0, 0.036, 2.021, 0.022, 1.621, -0.198, 1.789, -0.196, 1.747, -0.183, 1.869, -0.074, -0.092]}}, "in_r²SCAN+rVV10": {"clean_wall_energy_mJ_per_m2": 299, "single_domain": {"lattice_Å": {"a": 3.104, "c": 4.973}, "change_of_polarisation_as_the_wall_passes_by_Berry_phases_µC_per_cm2": 269.7}, "deep_in_A": {"B in place of Al": {"distances_to_the_nearest_counter_ions_Å": [1.64, 1.65, 1.69, 1.7, 3.24], "Bader_charge": 2.18}, "Sc in place of Al": {"distances_to_the_nearest_counter_ions_Å": [2.02, 2.04, 2.04, 2.1, 3.1], "Bader_charge": 1.88}, "from_the_first_part_to_the_second_Å": [-2.55, -0.87, -1.51], "furthest_move_of_a_host_atom": "N, by 0.30 Å"}, "deep_in_B": {"B in place of Al": {"distances_to_the_nearest_counter_ions_Å": [1.59, 1.65, 1.66, 1.78, 3.13], "Bader_charge": 2.18}, "Sc in place of Al": {"distances_to_the_nearest_counter_ions_Å": [2.03, 2.03, 2.06, 2.09, 2.8], "Bader_charge": 1.89}, "from_the_first_part_to_the_second_Å": [-2.29, -0.92, -1.6], "furthest_move_of_a_host_atom": "N, by 0.33 Å"}, "at_the_lowest_of_the_wall's_places": {"B in place of Al": {"distances_to_the_nearest_counter_ions_Å": [1.58, 1.63, 1.65, 1.81, 3.14], "Bader_charge": 2.19}, "Sc in place of Al": {"distances_to_the_nearest_counter_ions_Å": [2.03, 2.03, 2.07, 2.1, 2.79], "Bader_charge": 1.89}, "from_the_first_part_to_the_second_Å": [-2.29, -0.92, -1.61], "furthest_move_of_a_host_atom": "N, by 0.35 Å"}}, "from_the_last_filled_level_to_the_first_empty_one_on_the_k-mesh_deep_in_A_deep_in_B_and_at_the_lowest_place_eV": {"r²SCAN+rVV10": [5.24, 5.15, 5.13], "HSE06": [6.1, 6.08, 6.08], "with_the_walls_and_no_defect": {"r²SCAN+rVV10": 5.43, "HSE06": 6.19}}, "structure_in_r²SCAN+rVV10": {"about": "The atoms within 3.9 Å of the first-named part of the defect at the lowest of the wall's places, in Å from it.", "atoms": ["B 0.000 0.000 0.000", "N -1.578 0.052 0.079", "N 0.578 -0.845 1.268", "N 0.585 1.542 -0.084", "N 0.504 -0.866 -1.501", "Al -2.359 -0.938 1.468", "Sc -2.286 -0.925 -1.607", "Al -2.389 1.754 -0.059", "Al 0.050 2.606 1.418", "Al 0.053 -2.673 1.376", "Al 2.507 -0.949 1.381", "Al 2.494 1.692 -0.096", "Al 0.041 2.571 -1.636", "Al 0.697 -0.021 3.014", "Al 2.467 -0.932 -1.620", "N 3.142 -0.051 -0.106", "Al 0.066 -0.026 -3.193", "Al 0.067 -2.754 -1.621", "N 0.149 1.735 3.069", "N -1.858 2.667 1.462", "N -1.855 -2.722 1.414", "N -1.852 2.614 -1.653", "N 0.647 1.753 -3.209", "N 0.651 -3.665 -0.087", "N -1.806 -2.899 -1.650", "N -1.806 0.023 -3.339", "N -2.330 -0.029 3.099"]}, "run_times": ["r²SCAN+rVV10 relaxation of the unit cell in our DFT code, with starts or steps proposed by the learned potential PET-MAD, and its Berry phases (4 atoms): 26 s on 8 vCPUs (AMD EPYC).", "r²SCAN+rVV10 relaxations and elastic bands of a clean wall in our DFT code, with starts or steps proposed by the learned potential PET-MAD (60 atoms): 322 s on 8 vCPUs (AMD EPYC).", "r²SCAN+rVV10 single points in our DFT code, with a search for lower electronic states (60 atoms): 61 s on 8 vCPUs (AMD EPYC).", "r²SCAN+rVV10 relaxations and elastic bands of the clean wall in the defect's cell, in our DFT code, with starts or steps proposed by the learned potential PET-MAD (240 atoms): 3,493 s on 16 vCPUs (AMD EPYC).", "r²SCAN+rVV10 relaxations of the defect with the wall at one place, in our DFT code, with starts or steps proposed by the learned potential PET-MAD, 8 runs (240 atoms): 127 to 390 s each on 16 vCPUs (AMD EPYC 9755, AMD EPYC 9R45, Intel Xeon 6975P-C, Intel Xeon Platinum 8259CL).", "r²SCAN+rVV10 relaxations in our DFT code, where the defect's forms at the wall's places differed, from each other's (240 atoms): 407 s on 16 vCPUs (Intel Xeon).", "r²SCAN+rVV10 elastic bands of one step of the wall, in our DFT code, with starts or steps proposed by the learned potential PET-MAD, 5 runs (240 atoms): 1,172 to 3,963 s each on 16 vCPUs (AMD EPYC, Intel Xeon).", "r²SCAN+rVV10 single points in our DFT code, with a search for lower electronic states, 2 runs (240 atoms): 378 to 1,395 s each on 16 vCPUs (AMD EPYC, Intel Xeon).", "r²SCAN relaxation of the unit cell in our DFT code, with starts or steps proposed by the learned potential PET-MAD, and its Berry phases (4 atoms): 22 s on 8 vCPUs (AMD EPYC).", "r²SCAN single points in our DFT code, with a search for lower electronic states, 2 runs (240 atoms): 807 to 1,120 s each on 16 vCPUs (AMD EPYC, Intel Xeon).", "PBEsol relaxation of the unit cell in our DFT code, with starts or steps proposed by the learned potential PET-MAD, and its Berry phases (4 atoms): 20 s on 8 vCPUs (AMD EPYC).", "PBEsol single points in our DFT code, with a search for lower electronic states, 2 runs (240 atoms): 165 to 482 s each on 16 vCPUs (AMD EPYC, Intel Xeon).", "LDA relaxation of the unit cell in our DFT code, with starts or steps proposed by the learned potential PET-MAD, and its Berry phases (4 atoms): 17 s on 8 vCPUs (AMD EPYC).", "LDA single points in our DFT code, with a search for lower electronic states, 2 runs (240 atoms): 189 to 791 s each on 16 vCPUs (AMD EPYC, Intel Xeon).", "HSE06 relaxation of the unit cell in our DFT code, with starts or steps proposed by the learned potential PET-MAD (4 atoms): 19 s on 8 vCPUs (AMD EPYC).", "HSE06 single points in our DFT code, with a search for lower electronic states (240 atoms): 85 s on one H200.", "HSE06 single points in our DFT code, with a search for lower electronic states (240 atoms): 16,168 s on 16 vCPUs (Intel Xeon)."]}